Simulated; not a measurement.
{"formula": "InAl2As3", "space_group": "Cc", "property": "point defect", "of": {"defect": "As on In's site"}, "method": {"name": "r²SCAN+rVV10 supercell at one k-point, searched from several starting structures in PBEsol, corrected for its size, and set against HSE06's band edges", "program": "VASP 6.6.1, with our DFT code for the band edges and the permittivity, and pydefect 0.10.1 for the correction", "known_error": "This sort of defect wasn't checked systematically, but donors' levels deeper than 0.1 eV were 0.4 eV from measured ones on average, and anion vacancies' 0.6 eV; formation energies were 0.5 eV off for Schottky and Frenkel pairs, nearly all in halides, and a like calculation of neutral oxygen vacancies was 0.8 eV off."}, "notes": ["Charges from +2 to −2 were calculated, in a supercell of 48 atoms whose images lie 10.8 Å apart. There, at one mean-value k-point, away from Γ, VASP relaxed 17 defect structures with PBEsol, and then, with r²SCAN+rVV10, the best at each charge that the defect held. A relaxation stops, often at its first step in the second functional, once it is predicted to gain under 4 meV more in the first or 8 meV in the second, and that gain is counted. One that runs out of steps may have up to 50 meV left. The size correction (after Kumagai and Oba) uses a static permittivity of 11.4 to 11.6 by axis.", "The remaining notes are on the crystal's structure and ground state.", "The gap in r²SCAN+rVV10 is typically 20 to 30% too narrow, by our tests."], "caution": "Some of these results are doubtful; see the notes after them.", "structure": {"cell": {"a": 7.094, "b": 12.304, "c": 7.09, "beta": 109.35}, "sites": [["In", "4a", 0, 0.0862, 0], ["Al", "4a", 0.0007, 0.2534, 0.5007], ["Al", "4a", 0.0006, 0.4172, 1], ["As", "4a", 0.1075, 0.4178, 0.3675], ["As", "4a", 0.1329, 0.2605, 0.8693], ["As", "4a", 0.1367, 0.0926, 0.3901]], "relaxed_in": "r²SCAN+rVV10", "starting_structure": "a calculated one from the Alexandria database"}, "values": {"host_band_gap_eV": 2.04, "stable_charges": [2, 1, 0, -1, -2], "transition_levels": [{"charges": "+2/+1", "above_valence_band_eV": 0.42, "below_conduction_band_eV": 1.62}, {"charges": "+1/0", "above_valence_band_eV": 0.86, "below_conduction_band_eV": 1.18}, {"charges": "0/-1", "above_valence_band_eV": 1.93, "below_conduction_band_eV": 0.1}, {"charges": "-1/-2", "above_valence_band_eV": 2.04, "below_conduction_band_eV": 0.0}], "formation_energy_with_fermi_level_at_valence_band_top_eV": {"+2": 0.29, "+1": 0.71, "0": 1.57, "-1": 3.51, "-2": 5.54}, "formation_energy_with_fermi_level_in_mid_gap_eV": 1.57, "growth_for_these_energies": {"favours_the_defect": "most", "chemical_potentials_from_elements_at_0_K_eV": {"As": 0.0, "In": -0.72}, "in_equilibrium_with": ["elemental As", "solid AlAs from the Materials Project"]}, "opposite_growth": {"chemical_potentials_from_elements_at_0_K_eV": {"As": -0.72, "In": 0.0}, "in_equilibrium_with": ["elemental In", "solid AlAs from the Materials Project"], "adds_to_formation_energy_eV": 1.44}, "unpaired_electrons": {"+2": 0, "+1": 1, "0": 0, "-1": 1, "-2": 0}, "capture_of_a_carrier": {"charge_before": 1, "captures": "electron", "zero_phonon_line_eV": 1.18, "relaxation_energy_eV": 0.19, "mean_phonon_energy_meV": 29, "huang_rhys_factor": 6.7, "classical_barrier_to_nonradiative_capture_eV": 1.24, "emission_peak_if_radiative_eV": 0.98, "emission_width_at_300_K_eV": 0.25}}, "ground_state": {"method": "r²SCAN+rVV10", "program": "our DFT code", "energy_above_hull_meV_per_atom": 3, "magnetic_order": "none"}, "notes_on_the_results": {"notes": ["Aligned by the mean electrostatic potential, HSE06's valence-band top lies 0.20 eV below r²SCAN+rVV10's, and its conduction-band bottom 0.10 eV above r²SCAN+rVV10's, whose gap is 1.74 eV with the supercell's settings. Unless it is said below, a deep level stays put while those edges move, so its depth changes by that edge's shift.", "At a charge of +2, it has 4 As at 2.47 to 2.52 Å, where In had 4 As at 2.62 Å. At a charge of +1, with one unpaired electron and 80% of the atoms' spin on five As, it has 4 As at 2.52 to 2.59 Å, where In had 4 As at 2.62 Å. At a charge of 0, it has 4 As at 2.57 to 2.72 Å, where In had 4 As at 2.62 Å. At a charge of −1, with one unpaired electron and 54% of the atoms' spin on one As, it has 4 As at 2.56 to 2.92 Å, where In had 4 As at 2.62 Å, and lies 0.6 Å off the site. At a charge of −2, it has 3 As at 2.55 to 2.65 Å, where In had 4 As at 2.62 Å (of which 1 As is now 3.22 Å away), and lies 0.9 Å off the site.", "These energies put the crystal 3 meV per atom above its competing phases of other formulas, which is within the functional's error, so it is taken as level with them, which narrows the chemical potentials' range or fixes them.", "At a charge of +1 the defect can capture an electron from the conduction-band bottom, which frees 1.18 eV. The atoms then move, by 2.4 amu^½ Å in mass-weighted distance, and give 0.19 eV to phonons, so the emission peaks at 0.98 eV. Of that relaxation, 0.04 eV is the correction for the cell's size, mostly for the ions' polarisation beyond it. The motion and its forces are only those within the cell. By the forces that set off that motion, the phonons' mean energy is 29 meV, and so the Huang–Rhys factor is 6.7. That makes the band 0.18 eV wide at half its height in the cold, and 0.25 eV at 300 K. The two states' parabolas cross 1.2 eV up, which is the classical barrier to capture without light. Any error in HSE06's gap passes into these energies. Stiff modes rule the phonons' mean energy, so the Huang–Rhys factor is a lower bound. In our tests in GaN, this method's emission peaks were 0.15 to 0.9 eV too low.", "That near the conduction-band bottom, and at so high a charge, (−1/−2) may not lie in the gap at all, given the error of the correction for the cell's size.", "The level (−1/−2) lies inside r²SCAN's own conduction band, and would leave the gap if it moved with that edge to HSE06's. The charge −1 is stable by only 0.05 eV, which is within this method's error, so it may not be stable at all. Only the nearest neighbours are listed, so longer bonds may be left out."]}, "run_times": {"this_property": ["Our DFT code, r²SCAN single point, 2 runs (12 atoms): 22 s (36 k-points) and 24 s (135 k-points) on 4 vCPUs.", "Our DFT code, r²SCAN single point with band energies, 3 runs (12 atoms): from 26 s (4×4×4 k-mesh, bands at 4 k-points) to 30 s (36 k-points, bands at 64 k-points) on 4 vCPUs (Intel Xeon), summing to 83 s.", "Our DFT code, HSE06 single point with band energies (12 atoms, 36 k-points, bands at 2 k-points): 85 s on 16 vCPUs (AMD EPYC).", "Our DFT code, r²SCAN DFPT Γ-point phonons, permittivity and Born charges with their ground state (12 atoms, 60 k-points, 6×6×6 k-mesh for the density and further k-points of its own for the field's response): 10 min on 4 vCPUs (Intel Xeon 6975P-C).", "pydefect, finite-size charge corrections, 17 runs: 2 to 4 s each on 4 vCPUs, summing to 37 s.", "Its runs, timed or not, include those on the perfect crystal, and any on an element, but not those behind its hull of competing phases."]}}